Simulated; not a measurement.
{"material": "I4/m Nb₅Se₄(110) on Pm-3m TiRu(100)", "family": "joints between two conductors", "design": {"substrate": "TiRu", "film": "Nb5Se4", "fit": 1}, "method": "One abrupt interface between two stoichiometric slabs in vacuum, at 0 K, with the film strained to the substrate. Indices are on the axes of each space group's standard setting. Each crystal was relaxed beforehand in r²SCAN+rVV10 in VASP. The learned potential PET-MAD ranked its faces and endings, and with D3 chose the arrangement, and but for magnetic metals and some other magnets set the film's thinning and inner displacements and each slab's far face, which DFT holds as they are. r²SCAN+rVV10 in our DFT code (PAW, 480 eV, dipole correction) relaxed up to 6 Å on each side of the interface, and the same atoms of each slab alone, for up to three pairs of endings. The values are those of the pair with the highest work of separation less the cost of its two cuts, which is the potential's less what the bare slabs gain in DFT.", "check_against_measurements": {"summary": "The works were compared with published values for 30 pairs. The 6 pairs of solid elements, whose values rest on estimated surface energies, were 0.27 J/m² off (root mean square), but the 24 of a metal on a carbide, nitride or boride, mostly measured as liquid drops and then raised by 28% (the median by which the solid metals' calculated surface energies exceed their liquids' measured surface tensions), were 1.3 J/m² too high on average, and their differences hardly beat predicting none (1.15 against 1.26 J/m²). The work functions of 41 faces, nearly all of elements, were 0.31 eV off, and 0.11 eV too low on average. Works between other compounds, and the distance, are unchecked. About a fifth of the library was added after this comparison: most of its magnets, ordered alloys and semimetals, every crystal of over 24 atoms, and those with Pr, Nd or a noble gas.", "properties": {"work of separation": {"bar": "missed, with an error in a change of 1.18 J/m², against a bar of 0.45 and 1.44 for predicting no change", "least_change_taken_as_resolved": "1.45 J/m²"}, "contact potential": {"bar": "missed, with an error in a change of 0.41 eV, against a bar of 0.30 and 0.82 for predicting no change", "least_change_taken_as_resolved": "0.45 eV"}}}, "warnings": ["Nothing tests how far the two crystals would react in time, or whether this interface could be grown. Other faces, endings or oxygen contents can give very different values."], "substrate": {"formula": "TiRu", "space_group": "Pm-3m", "lattice_lengths_A": [3.064, 3.064, 3.064], "face": "(100)", "cells_in_the_ending": 1, "outer_planes_before_relaxing": "Ru, Ti at 1.5 Å", "on_the_relaxed_bare_face": "each element's outermost atom lies at a depth of 0.0 Å for Ru and 1.3 Å for Ti", "bare_work_function_eV": 3.89}, "film": {"formula": "Nb5Se4", "space_group": "I4/m", "lattice_lengths_A": [9.904, 9.904, 3.444], "face": "(110)", "cells_in_the_ending": 1, "outer_planes_before_relaxing": "NbSe, Se at 0.8 Å, Nb at 1.9 Å, Nb at 2.4 Å", "on_the_relaxed_bare_face": "each element's outermost atom lies at a depth of 0.0 Å for Se and 0.7 Å for Nb", "note": "The lattice lengths are the unstrained crystal's, and the bare levels the strained film's.", "bare_work_function_eV": 3.87}, "fit": "4 cells of Nb₅Se₄(110) on 10 of TiRu(100), with [001] along [012], in 93.9 Å² and 152 atoms; the film is strained by −0.5% and −2.2% in the plane and +1.1% along its normal", "values": {"work_of_separation_J_per_m2": 2.36, "shortest_distance_across_A": 2.39, "contact_potential_eV": -0.01}, "standard_errors": {"work_of_separation_J_per_m2": 0.05, "contact_potential_eV": 0.1, "shortest_distance_across_A": 0.02}, "definitions": {"work_of_separation_J_per_m2": "The energy to part the interface into two relaxed slabs, with the film still strained.", "shortest_distance_across_A": "The shortest distance between an atom of the substrate and one of the film.", "contact_potential_eV": "The film's work function less the substrate's, on the bare faces that join.", "standard_errors": "Rough allowances for tied endings, a field in a slab, charge in r²SCAN's bands or a semimetal's gap on the k-mesh. They aren't statistical, and leave out the method's own error."}, "search": ["the learned potential PET-MAD, with D3's dispersion, relaxed 32 placings of 2 pairs of endings, and has a work of separation of 2.84 J/m² for this one", "TiRu ends, before relaxing and in one cell of its face, in Ru, Ti at 1.5 Å", "Nb₅Se₄ ends, before relaxing and in one cell of its face, in NbSe, Se at 0.8 Å, Nb at 1.9 Å, Nb at 2.4 Å"], "other_endings": ["in the same DFT with TiRu ending in Ti, Ru at 1.5 Å, which ranks 0.11 J/m² behind: contact potential −0.21 eV and work of separation 2.26 J/m², with a bare work function of 4.08 eV for TiRu and Se–Ti nearest across (its joined cell's furthest atom, of Se, moved 0.58 Å)", "another pair of endings ties with the first, in this ranking or in the potential's alone, so its values could have come first"], "bonding": "shortest distance across 2.39 Å (Se–Ru, the film's atom first); contacts within 1.17 times their covalent radii and 0.7 Å of both atoms' shortest: Se–Ru 8.5 per nm² at 2.39–2.80 Å, Nb–Ru 9.6 per nm² at 2.43–3.12 Å", "structure": {"cell_A": [[3.064, 6.127, 0.0], [-12.254, 6.127, 0.0], [0.0, 0.0, 38.4]], "symbols": "Ti Ru Ti Ru Ti Ru Ti Ru Ti Ru Ti Ru Ti Ru Ti Ru Ti Ru Ti Ru Ti Ru Ti Ru Ti Ru Ti Ru Ti Ru Ti Ru Ti Ru Ti Ru Ti Ru Ti Ru Ti Ru Ti Ru Ti Ru Ti Ru Ti Ru Ti Ru Ti Ru Ti Ru Ti Ru Ti Ru Ti Ru Ti Ru Ti Ru Ti Ru Ti Ru Ti Ru Ti Ru Ti Ru Ti Ru Ti Ru Se Nb Se Nb Nb Nb Se Nb Se Se Nb Se Nb Nb Nb Se Nb Se Se Nb Se Nb Nb Nb Se Nb Se Se Nb Se Nb Nb Nb Se Nb Se Se Nb Se Nb Nb Nb Se Nb Se Se Nb Se Nb Nb Nb Se Nb Se Se Nb Se Nb Nb Nb Se Nb Se Se Nb Se Nb Nb Nb Se Nb Se", "substrate_atoms": 80, "positions_from_the_learned_potential_A": [[-9.19, 6.13, 7.0], [-7.66, 7.66, 8.41], [-9.19, 6.13, 10.0], [-7.66, 7.66, 11.5], [-9.19, 6.13, 13.07], [-7.66, 7.68, 14.53], [-9.21, 6.15, 16.19], [-7.6, 7.72, 17.52], [-9.19, 9.19, 7.0], [-7.66, 10.72, 8.41], [-9.19, 9.19, 10.0], [-7.66, 10.72, 11.5], [-9.2, 9.19, 13.06], [-7.66, 10.72, 14.52], [-9.15, 9.17, 16.13], [-7.71, 10.79, 17.48], [-6.12, 3.07, 7.0], [-4.59, 4.59, 8.41], [-6.13, 3.06, 10.0], [-4.59, 4.59, 11.5], [-6.13, 3.07, 13.07], [-4.59, 4.6, 14.53], [-6.09, 3.13, 16.15], [-4.64, 4.67, 17.44], [-6.12, 6.13, 7.0], [-4.59, 7.66, 8.41], [-6.13, 6.13, 10.0], [-4.59, 7.66, 11.5], [-6.12, 6.13, 13.05], [-4.59, 7.68, 14.54], [-6.13, 6.22, 16.13], [-4.57, 7.77, 17.52], [-6.12, 9.19, 7.0], [-7.66, 4.59, 8.41], [-6.13, 9.19, 10.0], [-7.66, 4.59, 11.5], [-6.13, 9.19, 13.07], [-7.66, 4.62, 14.52], [-6.14, 9.25, 16.19], [-7.61, 4.74, 17.49], [-3.06, 3.07, 7.0], [-1.53, 4.59, 8.41], [-3.06, 3.06, 10.0], [-1.53, 4.59, 11.5], [-3.07, 3.06, 13.08], [-1.53, 4.58, 14.57], [-3.07, 3.03, 16.23], [-1.47, 4.5, 17.64], [-3.06, 6.13, 7.0], [-1.53, 7.66, 8.41], [-3.06, 6.13, 10.0], [-1.53, 7.66, 11.5], [-3.06, 6.13, 13.08], [-1.53, 7.66, 14.55], [-3.05, 6.12, 16.18], [-1.59, 7.59, 17.51], [-12.25, 6.13, 7.0], [-10.72, 7.66, 8.41], [-12.25, 6.13, 10.0], [-10.72, 7.66, 11.5], [3.06, 6.12, 13.06], [-10.72, 7.64, 14.54], [-9.2, 12.21, 16.13], [-10.76, 7.67, 17.56], [0.0, 3.07, 7.0], [1.53, 4.59, 8.41], [0.0, 3.06, 10.0], [1.53, 4.59, 11.5], [-0.01, 3.06, 13.07], [1.53, 4.57, 14.51], [-0.03, 3.01, 16.17], [1.56, 4.45, 17.44], [0.0, 6.13, 7.0], [-1.53, 1.53, 8.41], [0.0, 6.13, 10.0], [-1.53, 1.53, 11.5], [-0.0, 6.12, 13.07], [-1.54, 1.51, 14.54], [-0.06, 6.06, 16.19], [-1.59, 1.39, 17.51], [-8.56, 4.42, 31.4], [-0.67, 0.47, 30.95], [-10.44, 7.27, 30.59], [-8.38, 6.24, 29.4], [-0.26, 2.18, 28.91], [-11.27, 5.77, 28.48], [-9.19, 4.73, 27.33], [-6.75, 5.42, 26.65], [-11.05, 7.57, 26.52], [-7.75, 5.94, 24.29], [0.2, 1.96, 24.17], [-11.14, 5.73, 23.5], [-9.07, 4.64, 22.35], [0.6, 3.72, 21.87], [-10.43, 7.26, 21.45], [-8.38, 6.16, 20.24], [-4.39, 9.84, 19.71], [-11.7, 6.04, 19.47], [-0.14, 5.95, 31.4], [-4.5, 8.13, 30.95], [-5.08, 2.67, 30.59], [-3.02, 1.65, 29.4], [-7.15, 3.72, 28.91], [-2.85, 7.3, 28.48], [-0.77, 6.27, 27.33], [-1.38, 0.83, 26.65], [-5.69, 2.98, 26.52], [-2.39, 1.34, 24.29], [-6.69, 3.49, 24.17], [-2.7, 7.23, 23.61], [-0.63, 6.21, 22.36], [-6.33, 5.2, 21.93], [-5.12, 2.63, 21.56], [-3.0, 1.74, 20.31], [0.98, 5.6, 19.6], [-3.22, 7.45, 19.56], [-7.03, 7.48, 31.4], [0.86, 3.54, 30.95], [-8.91, 10.33, 30.59], [-6.85, 9.31, 29.4], [1.27, 5.25, 28.91], [-9.74, 8.84, 28.48], [-7.66, 7.8, 27.33], [-5.21, 8.49, 26.65], [-9.52, 10.64, 26.52], [-6.22, 9.0, 24.29], [1.73, 5.02, 24.17], [-9.62, 8.79, 23.49], [-7.55, 7.72, 22.33], [-0.93, 0.66, 21.91], [-8.87, 10.35, 21.45], [-6.85, 9.18, 20.16], [-5.96, 6.76, 19.49], [-10.22, 9.2, 19.53], [-1.67, 2.88, 31.4], [-6.03, 5.07, 30.95], [-3.54, 5.74, 30.59], [-1.49, 4.71, 29.4], [-5.62, 6.78, 28.91], [-4.38, 4.24, 28.48], [-2.3, 3.2, 27.33], [0.15, 3.89, 26.65], [-4.16, 6.04, 26.52], [-0.86, 4.41, 24.29], [-5.16, 6.55, 24.17], [-4.23, 4.17, 23.56], [-2.13, 3.18, 22.37], [-4.81, 8.22, 21.93], [-3.51, 5.76, 21.54], [-1.47, 4.76, 20.22], [-0.54, 2.4, 19.56], [-4.79, 4.42, 19.77]], "relaxed_positions_A": [[-9.19, 6.13, 7.0], [-7.66, 7.66, 8.41], [-9.19, 6.13, 10.0], [-7.66, 7.66, 11.5], [-9.18, 6.13, 13.06], [-7.65, 7.66, 14.53], [-9.2, 6.13, 16.16], [-7.63, 7.64, 17.5], [-9.19, 9.19, 7.0], [-7.66, 10.72, 8.41], [-9.19, 9.19, 10.0], [-7.66, 10.72, 11.5], [-9.19, 9.19, 13.05], [-7.64, 10.72, 14.52], [-9.11, 9.15, 16.09], [-7.69, 10.77, 17.46], [-6.12, 3.07, 7.0], [-4.59, 4.59, 8.41], [-6.13, 3.06, 10.0], [-4.59, 4.59, 11.5], [-6.12, 3.06, 13.05], [-4.58, 4.59, 14.52], [-6.08, 3.1, 16.09], [-4.63, 4.62, 17.42], [-6.12, 6.13, 7.0], [-4.59, 7.66, 8.41], [-6.13, 6.13, 10.0], [-4.59, 7.66, 11.5], [-6.11, 6.12, 13.05], [-4.59, 7.66, 14.54], [-6.11, 6.19, 16.12], [-4.56, 7.77, 17.51], [-6.12, 9.19, 7.0], [-7.66, 4.59, 8.41], [-6.13, 9.19, 10.0], [-7.66, 4.59, 11.5], [-6.12, 9.19, 13.06], [-7.65, 4.6, 14.52], [-6.12, 9.24, 16.17], [-7.6, 4.66, 17.49], [-3.06, 3.07, 7.0], [-1.53, 4.59, 8.41], [-3.06, 3.06, 10.0], [-1.53, 4.59, 11.5], [-3.06, 3.05, 13.07], [-1.53, 4.58, 14.56], [-3.05, 3.04, 16.19], [-1.47, 4.5, 17.63], [-3.06, 6.13, 7.0], [-1.53, 7.66, 8.41], [-3.06, 6.13, 10.0], [-1.53, 7.66, 11.5], [-3.06, 6.12, 13.07], [-1.52, 7.65, 14.54], [-3.04, 6.1, 16.17], [-1.54, 7.59, 17.49], [-12.25, 6.13, 7.0], [-10.72, 7.66, 8.41], [-12.25, 6.13, 10.0], [-10.72, 7.66, 11.5], [3.06, 6.13, 13.05], [-10.71, 7.65, 14.53], [-9.18, 12.23, 16.11], [-10.72, 7.73, 17.5], [0.0, 3.07, 7.0], [1.53, 4.59, 8.41], [0.0, 3.06, 10.0], [1.53, 4.59, 11.5], [0.0, 3.06, 13.06], [1.53, 4.58, 14.52], [-0.01, 3.03, 16.15], [1.59, 4.49, 17.43], [0.0, 6.13, 7.0], [-1.53, 1.53, 8.41], [0.0, 6.13, 10.0], [-1.53, 1.53, 11.5], [0.0, 6.12, 13.07], [-1.54, 1.52, 14.54], [-0.05, 6.06, 16.17], [-1.57, 1.39, 17.49], [-8.6, 4.45, 31.51], [-0.71, 0.5, 31.06], [-10.48, 7.3, 30.69], [-8.42, 6.27, 29.51], [-0.3, 2.22, 29.02], [-11.31, 5.8, 28.58], [-9.23, 4.76, 27.43], [-6.79, 5.46, 26.75], [-11.09, 7.61, 26.63], [-7.79, 5.97, 24.39], [0.16, 1.99, 24.27], [-11.17, 5.75, 23.58], [-9.1, 4.68, 22.45], [0.54, 3.74, 21.92], [-10.5, 7.26, 21.51], [-8.38, 6.23, 20.32], [-4.51, 9.83, 19.72], [-11.69, 6.04, 19.51], [-0.18, 5.98, 31.51], [-4.54, 8.16, 31.06], [-5.12, 2.7, 30.69], [-3.06, 1.68, 29.51], [-7.19, 3.75, 29.02], [-2.89, 7.33, 28.58], [-0.81, 6.3, 27.43], [-1.42, 0.86, 26.75], [-5.73, 3.01, 26.63], [-2.43, 1.38, 24.39], [-6.73, 3.52, 24.27], [-2.74, 7.26, 23.64], [-0.67, 6.23, 22.45], [-6.38, 5.25, 22.0], [-5.2, 2.66, 21.58], [-3.08, 1.77, 20.43], [0.95, 5.67, 19.6], [-3.2, 7.48, 19.55], [-7.07, 7.51, 31.51], [0.82, 3.57, 31.06], [-8.95, 10.36, 30.69], [-6.89, 9.34, 29.51], [1.23, 5.28, 29.02], [-9.78, 8.87, 28.58], [-7.7, 7.83, 27.43], [-5.25, 8.52, 26.75], [-9.56, 10.67, 26.63], [-6.26, 9.03, 24.39], [1.69, 5.05, 24.27], [-9.67, 8.82, 23.53], [-7.57, 7.75, 22.43], [-0.98, 0.68, 21.98], [-8.95, 10.43, 21.52], [-6.95, 9.29, 20.31], [-5.93, 6.98, 19.61], [-10.33, 9.24, 19.57], [-1.71, 2.91, 31.51], [-6.07, 5.1, 31.06], [-3.58, 5.77, 30.69], [-1.53, 4.74, 29.51], [-5.66, 6.81, 29.02], [-4.42, 4.27, 28.58], [-2.34, 3.23, 27.43], [0.11, 3.92, 26.75], [-4.2, 6.07, 26.63], [-0.9, 4.44, 24.39], [-5.2, 6.58, 24.27], [-4.29, 4.22, 23.57], [-2.16, 3.22, 22.46], [-4.85, 8.28, 22.01], [-3.56, 5.84, 21.56], [-1.5, 4.78, 20.25], [-0.64, 2.34, 19.61], [-4.94, 4.51, 19.79]], "largest_force_eV_per_A": 0.04}, "run_times": ["structure search with the learned potential PET-MAD and D3 (152 atoms): 183 s on 16 vCPUs (AMD EPYC).", "r²SCAN+rVV10 relaxation of a slab in our DFT code, 5 runs (72 to 152 atoms): 93 to 589 s each on 16 vCPUs (Intel Xeon).", "r²SCAN+rVV10 single point of a slab in our DFT code, 5 runs (72 to 152 atoms): 162 to 695 s each on 16 vCPUs (Intel Xeon)."]}